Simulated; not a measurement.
{"formula": "NaSbS2", "space_group": "C2/c", "property": "an insulator's band gap by Slater's half-occupation idea, a semilocal stand-in for GW", "method": {"name": "the DFT-1/2 method, starting from the crystal as relaxed in r²SCAN", "program": "VASP 6.6.1; Quantum ESPRESSO 7.5 for the free atoms' tabulated potentials", "run_in": "PBEsol-1/2", "in_general": "Ferreira, Marques and Teles's method (2008) adds to PBEsol the change in an atom's potential on losing half an electron, cut off to give the widest gap. It is self-consistent, without spin–orbit coupling. Against Tran and Blaha's measured gaps (2017), ours average 0.3 eV too wide for 32 semiconductors (at worst 1.0), and too narrow for five wide-gap oxides (0.5), seven wide-gap halides (1.0), and copper(I) oxide and halides (0.9). Quantum ESPRESSO's atomic code gives that change in the potential, and VASP the levels. Our own scripts trim the change, add it to the PAW data, choose the shells and radii, and find the band edges.", "caveats": ["Its base functional and its rule for d shells were kept here partly because the alternatives overshot measured gaps further, and this crystal may have been among those compared.", "It was published in P-1, but has C2/c within 0.1 Å."]}, "caution": "Some of these results are doubtful; see the notes after them.", "values": {"band_gap_in_PBEsol-1/2_in_eV": 1.81, "excess_of_the_least_direct_gap_over_the_band_gap_in_PBEsol-1/2_in_eV": 0.12}, "structure": {"cell": {"a": 8.285, "b": 8.328, "c": 6.863, "beta": 124.58}, "sites": [["Na", "4e", 0, 0.1343, 0.25], ["Sb", "4e", 0, 0.6015, 0.25], ["S", "8f", 0.2213, 0.4114, 0.2407]], "relaxed_in": "r²SCAN", "starting_structure": "a measured one from the Crystallography Open Database"}, "notes_on_the_results": {"notes": ["Band gap in PBEsol-1/2, by VASP, on the structure that r²SCAN gave: 1.81 eV, indirect, from the zone-boundary point k = (0, 1, 0) to a point near k = (1.01, 0, −0.38). The least direct gap is 1.92 eV, at a point near k = (0, 1, 0.09). Here k is in the reciprocal axes of the conventional cell.", "In plain PBEsol, the valence top's projection on the atoms' orbitals is 57% S p, 22% Sb s and 19% Sb p. Sb 5s held at least a quarter of the top at a later stage, once another shell had been corrected. Half an electron was taken from each of S 3p and Sb 5s.", "The radii were scanned on a coarser k-mesh, where plain PBEsol gives a gap of 0.89 eV. Each shell was scanned with the other kept shells corrected. With S 3p's potential cut off at 1.49, 1.74 and 2.03 Å, the gap is 1.72, 1.83 and 1.71 eV, against 0.99 without it, so 1.73 Å was taken, at the peak of a curve through those. With Sb 5s's potential cut off at 1.01, 1.18 and 1.39 Å, the gap is 1.81, 1.83 and 1.81 eV, against 1.71 without it, so 1.18 Å was taken.", "With the correction, the projection is 60% S p, 26% Sb s and 12% Sb p at the valence top, and 56% Sb p, 16% S p and 11% Sb s at the conduction bottom. The tin and lead chalcogenides that we tested have such a top too, and their gaps came out too wide by about 0.6 eV or more, partly for want of spin–orbit coupling.", "Band gap in r²SCAN itself, by our DFT code in the ground state: 1.20 eV, indirect, from the zone-boundary point k = (0, 1, 0) to a point near k = (0.95, 0, −0.56)."], "on_the_method": {"caveats": ["With the correction, the projection is 60% S p, 26% Sb s and 12% Sb p at the valence top, and 56% Sb p, 16% S p and 11% Sb s at the conduction bottom. The tin and lead chalcogenides that we tested have such a top too, and their gaps came out too wide by about 0.6 eV or more, partly for want of spin–orbit coupling."]}}, "run_times": {"this_calculation": ["VASP, PBEsol-1/2 ground state and band-edge search, with the coarser runs that choose the correction (8 atoms, 4×4×4 k-mesh): 5.8 min on 16 vCPUs (Intel Xeon)."]}}